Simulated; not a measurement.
{"formula": "Ir2MnAl", "space_group": "P4/mmm", "property": "electric field gradients and quadrupole couplings", "method": {"name": "r²SCAN", "program": "dft", "known_error": "These runs use the DFT code's usual PAW data, as the ground state did."}, "notes": ["The gradients are for atoms at rest. Vzz is the tensor's principal value of largest size. A coupling is the size of eQVzz/h, for the isotope's tabulated quadrupole moment Q (Stone, IAEA, INDC(NDS)-0833, 2021).", "Spin–orbit coupling is left out, which can move the gradients at and beside Ir. In our tests it moved some heavy elements' by next to nothing, and Bi's in Bi₂Se₃ by over half.", "The remaining notes are on the crystal's structure and ground state.", "r²SCAN can give a metal moments that are too large, or that the real one lacks, and can choose the wrong order."], "caution": "Some of these results are doubtful; see the notes after them.", "values": {"sites": {"Ir": {"Vzz_1e21_V_per_m2": 7.18, "asymmetry": 0.67, "isotope": "191Ir", "quadrupole_coupling_size_MHz": 142, "highest_NQR_line_MHz": 76.0}, "Mn": {"Vzz_1e21_V_per_m2": -1.89, "asymmetry": 0.0, "isotope": "55Mn", "quadrupole_coupling_size_MHz": 15.0, "highest_NQR_line_MHz": 4.51}, "Al": {"Vzz_1e21_V_per_m2": 0.47, "asymmetry": 0.0, "isotope": "27Al", "quadrupole_coupling_size_MHz": 1.67, "highest_NQR_line_MHz": 0.502}}}, "structure": {"cell": {"a": 4.274, "c": 2.987}, "sites": [["Ir", "2e", 0, 0.5, 0.5], ["Mn", "1a", 0, 0, 0], ["Al", "1c", 0.5, 0.5, 0]], "relaxed_in": "r²SCAN", "starting_structure": "a calculated one from the Open Quantum Materials Database"}, "ground_state": {"method": "r²SCAN", "program": "dft", "energy_above_hull_meV_per_atom": 21, "magnetic_order": "antiferromagnetic", "kind_of_order_is_decided_in_this_method": false}, "notes_on_the_results": {"notes": ["By Löwdin's projections in the DFT code, Ir's d orbitals hold 8.17 electrons, and dxy + dx²−y² − (dxz + dyz)/2 − dz² is 0.00, with z along the axis of Vzz. These counts move charge from anions to cations, so they compare only between sites with like neighbours, and to about 0.03 electron. A positive imbalance makes Vzz more positive, but uneven p orbitals, which aren't counted, often outweigh it.", "The gradient at Ir is less sure than the known error says.", "At Mn and Al, a coarser mesh of k-points may change the gradient by up to a quarter, or by 0.04 × 10²¹ V/m² where it is small.", "The gradients are those of the magnetic state, whose order, uneven filling of the orbitals or slight distortion can give a site a gradient or an asymmetry that the structure's symmetry forbids. Where it makes a site's atoms differ, the largest is given. Vzz runs from +3.22 to +7.18 at Ir. An NQR line leaves out the hyperfine field of that order, which would split it.", "The remaining notes are on the crystal's structure and ground state.", "The magnetic order is undecided, since the lowest states are too close to rank with confidence."]}, "run_times": {"this_property": ["r²SCAN single point with electric field gradients (16 atoms, 864 k-points, spin-polarised): 73 s on 16 vCPUs (Intel Xeon).", "r²SCAN single point with electric field gradients on a coarser k-mesh as a check (16 atoms, 384 k-points, spin-polarised): 4.5 min on 4 vCPUs (Intel Xeon).", "r²SCAN single point (16 atoms, 1,024 k-points, spin-polarised): 59 s on 16 vCPUs (Intel Xeon).", "Together these used 53 vCPU-minutes."]}}